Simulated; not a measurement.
{"formula": "WMo4", "space_group": "C2/m", "property": "Bader charges", "method": {"name": "r²SCAN, with Bader's analysis of the density", "program": "our DFT code", "known_error": "In our tests on over 100 crystals, our DFT code's and VASP's mean charges of an element differed by 0.01 e in the median, and by about 0.3 e at most, in perchlorates, where our DFT code's match a calculation with all the electrons."}, "notes": ["A Bader charge is not an oxidation state: in a salt it's usually smaller, and in an alloy it also counts how the atoms share the space.", "Our own script averages the atoms' charges, and gives any maximum of the density on a bond between two like atoms of a non-metal or metalloid to those atoms.", "Electrons between the atoms, as in an electride, count as an atom's unless the density has a maximum there.", "The values leave out spin–orbit coupling."], "values": {"mean_charges_e": {"W": -0.17, "Mo": 0.04}, "mean_basin_volumes_Å3": {"W": 16.8, "Mo": 15.4}}, "structure": {"cell": {"a": 13.011, "b": 4.46, "c": 2.732, "beta": 98.06}, "sites": [["W", "2a", 0, 0, 0], ["Mo", "4i", 0.2, 0, 0.7997], ["Mo", "4i", 0.3999, 0, 0.5979]], "relaxed_in": "r²SCAN", "starting_structure": "a calculated one from the Alexandria database"}, "ground_state": {"method": "r²SCAN", "program": "our DFT code", "energy_above_hull_meV_per_atom": 3, "magnetic_order": "none"}, "run_times": {"this_property": ["Our DFT code, r²SCAN single point with Bader charges (5 atoms, 1,080 k-points): 20 s on 4 vCPUs (AMD EPYC)."]}}